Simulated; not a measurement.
{"formula": "NaTl4Cl5", "space_group": "C2/m", "property": "spin–orbit splittings at the band edges", "method": {"name": "r²SCAN with spin–orbit coupling", "program": "dft", "known_error": "In our tests on 11 semiconductors with no atom heavier than tellurium, r²SCAN's split-off energies were typically 5% under the measured ones (in Carrier and Wei, arXiv:cond-mat/0403409), while its gaps are usually too narrow, and its spin splittings have had only one test against measurement (Sakano et al., arXiv:1205.3005)."}, "notes": ["The bands, and so the gap, were made self-consistent with spin–orbit coupling, with no atom moved.", "The crystal has an inversion, which with time reversal keeps every level twofold, so no band's spins are split.", "Coordinates of k are in the reciprocal axes of the conventional cell.", "The remaining notes are on the crystal's structure and ground state.", "Without spin–orbit coupling, the gap in r²SCAN+rVV10 of a halide of Tl or Pb is typically about 10% too narrow.", "With spin–orbit coupling a gap in r²SCAN+rVV10 is usually too narrow, so it needn't be nearer the real one than the gap without."], "values": {"r²SCAN_gap_without_the_coupling_eV": 2.85, "r²SCAN_gap_with_the_coupling_eV": 2.64, "valence_top_at": "near k = (0.17, 0, 0.42)", "conduction_bottom_at": "zone-boundary point k = (0.5, 0.5, −0.5)", "valence_spin_splitting_meV": 0, "valence_spin_splitting_coefficient_α_eV_Å": 0, "conduction_spin_splitting_meV": 0, "conduction_spin_splitting_coefficient_α_eV_Å": 0}, "structure": {"cell": {"a": 14.832, "b": 4.268, "c": 10.869, "beta": 120.7}, "sites": [["Na", "2a", 0, 0, 0], ["Tl", "4i", 0.1982, 0, 0.8155], ["Tl", "4i", 0.3902, 0, 0.5981], ["Cl", "2c", 0, 0, 0.5], ["Cl", "4i", 0.1871, 0, 0.2623], ["Cl", "4i", 0.4242, 0, 0.0976]], "relaxed_in": "r²SCAN+rVV10", "starting_structure": "a calculated one, made by putting other elements into a structure from the Materials Project or the Crystallography Open Database and relaxing it with the learned potential PET-OMat"}, "ground_state": {"method": "r²SCAN+rVV10", "program": "dft", "energy_above_hull_meV_per_atom": 38, "magnetic_order": "none"}, "notes_on_the_results": {"notes": ["Without the coupling, neither edge is a threefold level that lies clear of the other bands, so no split-off energy is given."]}, "run_times": {"this_property": ["r²SCAN single point, 2 runs (10 atoms): 7 s (36 k-points) and 14 s (144 k-points) on 4 vCPUs (Intel Xeon).", "r²SCAN single point with band energies (10 atoms, 36 k-points, bands at 87 k-points): 7 s on 16 vCPUs (Intel Xeon).", "r²SCAN single point with band energies, 2 runs (10 atoms, 36 k-points): 5 s (bands at 26 k-points) and 15 s (bands at 50 k-points) on 4 vCPUs.", "r²SCAN+SOC single point with band energies (10 atoms, 36 k-points, with a search for the band edges over many further k-points): 10 s on 16 vCPUs (Intel Xeon).", "Together these used 7.3 vCPU-minutes."]}}